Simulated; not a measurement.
{"formula": "La3Pd4Zn4", "space_group": "C2/m", "property": "Bader charges", "method": {"name": "r²SCAN, with Bader's analysis of the density", "program": "our DFT code", "known_error": "In our tests on over 100 crystals, our DFT code's and VASP's mean charges of an element differed by 0.01 e in the median, and by about 0.3 e at most, in perchlorates, where our DFT code's match a calculation with all the electrons."}, "notes": ["Sites are numbered by element in the order of the structure's list, and are given only where an element's atoms differ by 0.05 e or more.", "A Bader charge is not an oxidation state: in a salt it's usually smaller, and in an alloy it also counts how the atoms share the space.", "Our own script averages the atoms' charges, and gives any maximum of the density on a bond between two like atoms of a non-metal or metalloid to those atoms.", "Electrons between the atoms, as in an electride, count as an atom's unless the density has a maximum there."], "caution": "The crystal's structure or ground state is in some doubt; see the notes after the results.", "structure": {"cell": {"a": 26.993, "b": 4.028, "c": 4.334, "beta": 96.97}, "sites": [["La", "2a", 0, 0, 0], ["La", "4i", 0.1475, 0, 0.6685], ["Pd", "4i", 0.306, 0, 0.7903], ["Pd", "4i", 0.4494, 0, 0.4138], ["Zn", "4i", 0.2516, 0, 0.2492], ["Zn", "4i", 0.4014, 0, 0.8762]], "relaxed_in": "r²SCAN", "starting_structure": "a calculated one from the Alexandria database"}, "values": {"mean_charges_e": {"La": 1.54, "Pd": -1.09, "Zn": -0.06}, "charges_of_unlike_sites_e": {"Zn1": 0.13, "Zn2": -0.25}, "mean_basin_volumes_Å3": {"La": 22.7, "Pd": 24.2, "Zn": 17.2}}, "ground_state": {"method": "r²SCAN", "program": "our DFT code", "energy_above_hull_meV_per_atom": 39, "magnetic_order": "none"}, "notes_on_the_results": {"notes": ["The remaining notes are on the crystal's structure and ground state.", "The crystal lies 39 meV per atom above another structure of this formula, one from the Materials Project in space group Immm."]}, "run_times": {"this_property": ["Our DFT code, r²SCAN single point with Bader charges (11 atoms, 400 k-points): 16 s on 16 vCPUs (Intel Xeon)."]}}